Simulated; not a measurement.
{"material": "amorphous Ta₅₁Al₂₆Ge₂₃ oxide", "nominal_atomic_percent": {"Al": 8.32, "Ge": 7.36, "O": 68.0, "Ta": 16.32}, "how_its_cells_were_made": "The learned potential PET-MAD-S 1.6 cooled 6 melts of about 100 atoms (starting temperature 4100 to 4300 K) at 91 to 95 K/ps, with its pressure corrected to DFT's, to 45% of their starting temperature, and then to 300 K in a few ps. VASP, in r²SCAN+rVV10 without spin, then relaxed each glass's atoms and volume at 0 K. Springs kept the hot anions from pairing. So fast a quench leaves more disorder than a real glass has, and the composition may really crystallise or unmix.", "cell": "Number 6 of 6. One cell's values scatter about the glass's.", "atoms_in_the_cell": {"Al": 9, "Ge": 7, "O": 70, "Ta": 17}, "structure": {"method": "A learned potential's quench, last relaxed in r²SCAN+rVV10 by our DFT code.", "cubic_cell_side_angstrom": 11.197, "positions_angstrom": {"Al": [[7.05, 10.57, 7.91], [8.35, 5.12, 0.75], [10.82, 4.58, 10.13], [8.56, 6.14, 5.54], [10.34, 9.65, 3.87], [7.43, 9.02, 5.24], [3.63, 3.24, 5.81], [8.16, 2.94, 9.71], [7.15, 4.11, 3.57]], "Ge": [[3.22, 11.04, 4.1], [2.24, 4.44, 3.52], [9.27, 0.78, 0.38], [6.84, 10.96, 1.93], [9.86, 9.56, 6.93], [10.83, 6.34, 7.44], [5.52, 2.06, 0.28]], "O": [[4.45, 7.28, 4.83], [0.45, 4.5, 3.41], [1.01, 6.87, 2.3], [2.23, 3.12, 6.88], [11.07, 11.12, 3.27], [8.9, 1.43, 10.04], [1.55, 7.69, 10.94], [3.5, 5.66, 10.9], [0.41, 8.56, 4.41], [6.64, 1.44, 1.44], [4.59, 7.16, 1.73], [9.57, 5.24, 6.76], [2.37, 0.02, 5.59], [9.75, 2.8, 4.46], [2.44, 8.44, 6.47], [5.19, 4.47, 8.58], [8.56, 4.34, 2.38], [6.64, 5.26, 0.42], [9.33, 6.54, 0.87], [7.63, 7.48, 5.95], [6.56, 2.53, 3.91], [6.57, 8.71, 3.74], [0.56, 2.28, 2.02], [4.68, 7.07, 7.47], [10.26, 8.9, 10.71], [3.93, 1.96, 9.0], [4.72, 0.64, 10.94], [3.44, 9.41, 3.55], [5.08, 2.35, 6.34], [9.46, 8.86, 2.58], [10.99, 5.91, 9.07], [5.8, 5.03, 2.96], [7.81, 4.55, 5.16], [6.37, 9.77, 9.35], [7.93, 1.67, 6.04], [2.98, 3.06, 4.19], [6.67, 10.38, 6.15], [0.51, 3.24, 9.45], [1.68, 0.76, 8.41], [6.46, 2.79, 10.16], [7.92, 3.37, 8.02], [8.26, 10.58, 0.87], [9.25, 1.94, 1.68], [2.67, 0.67, 2.69], [3.73, 10.55, 7.99], [9.82, 6.4, 4.33], [5.31, 7.26, 10.08], [10.49, 2.47, 7.0], [4.62, 3.36, 0.93], [2.32, 6.0, 4.39], [1.94, 0.18, 11.04], [0.5, 4.94, 0.38], [9.11, 4.18, 10.6], [0.15, 10.4, 6.78], [1.5, 9.6, 9.05], [10.85, 0.09, 0.32], [1.24, 9.64, 1.5], [10.12, 7.91, 7.4], [5.57, 9.85, 1.51], [2.6, 5.95, 8.15], [6.48, 0.99, 8.23], [7.26, 8.22, 0.41], [4.01, 4.89, 6.0], [4.81, 0.44, 4.37], [2.94, 4.98, 2.01], [0.86, 6.27, 6.18], [8.75, 10.25, 8.01], [9.18, 9.63, 5.24], [7.41, 11.17, 3.58], [3.81, 9.56, 10.51]], "Ta": [[6.49, 1.0, 4.92], [9.03, 8.36, 0.86], [3.32, 0.1, 9.72], [1.82, 6.14, 0.76], [4.85, 8.2, 3.32], [8.88, 3.24, 6.36], [3.2, 6.53, 6.3], [10.24, 3.19, 2.77], [4.99, 5.23, 1.29], [0.99, 0.38, 1.86], [0.88, 9.49, 10.85], [0.44, 6.75, 4.16], [4.28, 6.03, 9.0], [0.94, 2.35, 7.91], [2.05, 10.08, 7.15], [5.49, 2.53, 8.24], [5.59, 8.96, 10.77]]}}, "density": {"method": "The volume that VASP's r²SCAN+rVV10 gave after the learned potential's quench.", "known_error": "It was 4% from the measured density (root mean square) in 45 oxide glasses and dense films.", "g_per_cm3": 5.85}, "thermal_conductivity": {"method": "Calculated by the harmonic theory of Allen and Feldman, in r²SCAN+rVV10 without spin, by our plane-wave PAW DFT code. That relaxed the cell's atoms again at its volume, to 0.003 eV/Å, and found its force constants by perturbation theory, at 500 eV and Γ. They were interpolated to 4×4×4 wavevectors, with the long-ranged forces of the Born charges. A mode's diffusivity sums its couplings to the others by the heat flux, and we gave that sum's delta function a Gaussian's standard deviation of 1.1 meV, which is four spacings of the lower half of the modes. The modes have Bose–Einstein statistics, and the structure is frozen at every temperature. Anharmonicity, the long free paths of sound waves, any electrons' heat and a film's interfaces are left out.", "known_error": "It usually reads low, and it failed its check on films. For about 55 bulk oxide glasses at room temperature, it gave a median 0.8 of the measured value, and 0.65 to 1.1 for eight in ten. About a quarter of those were measured as diffusivities, which we multiplied by our own heat capacities. For 19 oxide and nitride films the median was 0.8 too, but that range was 0.5 to 1.6, and it predicted the changes between one laboratory's films no better than assuming none. In–Zn and In–Ga–Zn oxides read 0.45 to 0.75, and no oxide of Hf or Zr could be checked. Other temperatures are nearly unchecked, and the cold values can be much lower still, as Si₃N₄'s was at 100 K.", "at_300_k_w_per_m_k": 0.677, "along_x_y_and_z_at_300_k_w_per_m_k": [0.644, 0.688, 0.699], "by_temperature_w_per_m_k": {"100 K": 0.356, "150 K": 0.478, "200 K": 0.564, "250 K": 0.628, "300 K": 0.677, "400 K": 0.744, "500 K": 0.785, "600 K": 0.812}}, "dielectric_response": {"method": "Perturbation theory in r²SCAN+rVV10 by our DFT code, on a shifted 2×2×2 mesh, with the ions' part from the harmonic modes at Γ. One soft mode can dominate that part in a cell.", "known_error": "These weren't themselves checked against measurements. In 356 oxide cells both constants were a median 2% above those of a method in VASP, whose static constant erred by about 25% against measured oxides. That one was 1.6 to 1.8 times too high for five of nine films with much La or Zr, and only 0.4 to 0.6 of the four highest measured constants, those of Nb₂O₅, SrTa₂O₆, LaLuO₃ and a bismuth borate.", "electronic_dielectric_constant": 3.53, "static_dielectric_constant": 12.1, "mean_born_charges_e": {"Al": 3.09, "Ge": 3.64, "O": -2.14, "Ta": 5.68}}, "run_times": ["r²SCAN+rVV10 relaxation, perturbation theory with a field and Allen–Feldman sums in our DFT code (103 atoms): 594 s on 16 vCPUs (AMD EPYC)."]}